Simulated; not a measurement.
{"formula": "La5FeAg2", "space_group": "Pbam", "property": "altermagnetism and spin splitting", "method": {"name": "r²SCAN", "program": "dft", "known_error": "Its classing of a given order agreed with a second analysis for all 137 antiferromagnets in our tests, so it is as sure as the calculated order and structure."}, "notes": ["The remaining notes are on the crystal's structure and ground state.", "r²SCAN puts the magnetic metals Cr, Fe and Co too low in energy beside many of their compounds, so one that has been made can seem unstable, most of all where that element is among its competing phases.", "r²SCAN can give a metal moments that are too large, or that the real one lacks, and can choose the wrong order."], "caution": "The crystal's structure or ground state is in some doubt; see the notes after the results.", "structure": {"cell": {"a": 8.037, "b": 11.78, "c": 4.972}, "sites": [["La", "2a", 0, 0, 0], ["La", "4g", 0.1304, 0.3116, 0], ["La", "4h", 0.1853, 0.5777, 0.5], ["Fe", "2c", 0, 0.5, 0], ["Ag", "4h", 0.0833, 0.8398, 0.5]], "relaxed_in": "r²SCAN", "starting_structure": "a calculated one from the Alexandria database"}, "values": {"is_altermagnet": false, "largest_spin_moment_within_a_sphere_μB": 1.05, "best_other_order_less_best_altermagnet_meV_per_magnetic_atom": -9.9}, "ground_state": {"method": "r²SCAN", "program": "dft", "energy_above_hull_meV_per_atom": 73, "magnetic_order": "antiferromagnetic"}, "notes_on_the_results": {"notes": ["In the calculated order, spins are parallel out to 4.97 Å, and opposed in half of the Fe–Fe pairs at 7.13 Å and in all at 8.04 Å. The real crystal's pattern can be another.", "It isn't an altermagnet, since a translation takes one spin's atoms to the other's, which makes the two spins' bands the same at every k-point. Of the orders that were searched, the best altermagnet lies 9.9 meV per Fe higher. That compares the best order of each sort on the structure and k-points of the search's rougher runs, and so leaves out what each gains by relaxing.", "The remaining notes are on the crystal's structure and ground state.", "The crystal's relaxation moved far from the starting structure."]}}